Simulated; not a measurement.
{"formula": "BaSr3Bi2O", "space_group": "I4mm", "property": "orbital make-up of the electronic states", "method": {"name": "r²SCAN+rVV10, with Löwdin's projections of the states", "program": "our DFT code", "known_error": "In our tests on 61 crystals, our DFT code and VASP agreed within 0.05 eV on a centre and 1 point on a share nine times in ten, but another choice of orbitals often changes a share by 10 to 60% of itself, and typically moves a centre by 0.1 eV, or by 0.3 for an early metal's d and 0.7 for a metal's p."}, "notes": ["Our DFT code projects the states on free atoms' orbitals, made orthogonal by Löwdin's method, and our own script averages over energy, so counts and shares are approximate.", "A shell's centre is the mean energy of the middle 80% of its filled states, over all its element's atoms, and its marks are the means around their 10% and 90% points. Its count includes its share of the bonds, so a formally empty shell has one too.", "What a shell has below the lowest energy that is counted, as in the 2s bands of N, O and F, is left out, so its count can be short.", "Energies are from the valence-band top, and states are counted down to −12 eV, or −17 for Ba 5p and Bi 6s. A shell may have gaps between its marks, so its centre is a mean and needn't be a level. Weight in a distant band can pull a mark far out, and the centre too.", "The shares of the highest filled and the lowest empty state are means over any states that are degenerate with them. Those within 0.3 eV can differ, since a flatter band nearby can outweigh that state.", "The rest of the states lies in shells that aren't named, such as most elements' outer s, or in no orbital, as between the atoms. Most metals' empty p shells aren't projected on, so their neighbours' counts and shares take in part of that weight.", "The empty d shells of Ba and Sr are projected on for the shares, and not for the counts.", "The d shells of Ba and Sr are wide enough to take in part of the neighbours' states, so their weight in the filled states can be too high.", "These states are calculated without spin–orbit coupling, which would split Ba 5p and Bi 6p, and could mix or swap the make-up of the band edges.", "The remaining notes are on the crystal's structure and ground state.", "The ground state's two gaps alone don't show whether spin–orbit coupling has inverted the bands.", "Without spin–orbit coupling, the gap in r²SCAN+rVV10 of a compound of Pb, Bi or Po can be far wider than the real one, as it is in PbTe and Bi₂Te₃.", "With spin–orbit coupling a gap in r²SCAN+rVV10 is usually too narrow, unless the bands are inverted, so it needn't be nearer the real one than the gap without."], "values": {"filled_shells": {"Ba 5p": {"electrons_per_atom": 6.0, "centre_eV": -13.55, "lower_mark_eV": -13.6, "upper_mark_eV": -13.4}, "Bi 6s": {"electrons_per_atom": 1.8, "centre_eV": -9.67, "lower_mark_eV": -9.8, "upper_mark_eV": -9.5}, "Bi 6p": {"electrons_per_atom": 4.9, "centre_eV": -1.14, "lower_mark_eV": -2.0, "upper_mark_eV": -0.6}, "O 2p": {"electrons_per_atom": 5.4, "centre_eV": -3.18, "lower_mark_eV": -3.7, "upper_mark_eV": -2.5}}, "shares_within_0.3_eV_of_the_valence_band_top_percent": {"Bi 6p": 81, "Ba 5d": 7, "Sr 4d": 6, "O 2p": 2, "the rest": 4}, "shares_within_0.3_eV_of_the_conduction_band_bottom_percent": {"Ba 5d": 52, "Sr 4d": 38, "Bi 6p": 5, "the rest": 5}, "shares_of_the_highest_filled_state_percent": {"Bi 6p": 95, "O 2p": 1, "the rest": 4}, "shares_of_the_lowest_empty_state_percent": {"Ba 5d": 52, "Sr 4d": 44, "the rest": 5}}, "structure": {"cell": {"a": 5.041, "c": 17.966}, "sites": [["Ba", "2a", 0, 0, 0], ["Sr", "2a", 0, 0, 0.3346], ["Sr", "4b", 0, 0.5, 0.1768], ["Bi", "2a", 0, 0, 0.5391], ["Bi", "2a", 0, 0, 0.8094], ["O", "2a", 0, 0, 0.1913]], "relaxed_in": "r²SCAN+rVV10", "starting_structure": "a calculated one, made by putting other elements into a structure from the Materials Project or the Crystallography Open Database and relaxing it with the learned potential PET-OMat"}, "ground_state": {"method": "r²SCAN+rVV10", "program": "our DFT code", "energy_above_hull_meV_per_atom": 0, "magnetic_order": "none"}, "notes_on_the_results": {"notes": ["The highest energy at which Ba 5p holds most of the states is −13.40 eV, and the next band begins 3.35 eV above that."]}, "run_times": {"this_property": ["Our DFT code, r²SCAN+rVV10 single point with density of states, 2 runs (7 atoms, 5×5×5 k-mesh, 12×12×12 k-mesh for the density of states): 25 to 27 s each on 16 vCPUs (AMD EPYC).", "Of these, the runs added for the analysis of the shells (methods run: r²SCAN+rVV10) used 6.7 vCPU-minutes.", "Of these, the runs added for the analysis of the band edges (methods run: r²SCAN+rVV10) used 7.2 vCPU-minutes.", "A calculation may also rest on runs that weren't added for it."]}}